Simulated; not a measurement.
{"series": "Wet etching of SiHF₂–SiH₃, with 3 further water molecules", "what_changes": "the etchant", "about": "These values are gathered from the members' own records, and the series may have further members that aren't given here. A pair of members is compared in the methods that have both. The methods disagree on it if two put it in opposite orders, each by more than any stated margin, and it's otherwise too close to tell if one is within that margin. Signs are counted likewise. A percentage is null where the mean size is within the margin. Agreement between methods doesn't show that they're right.", "quantities": [{"quantity": "the free-energy barrier at 25 °C, in kJ/mol, as the largest rise from the separate reactants, their complex or an intermediate", "methods_and_checks": ["Each cluster is a free molecule, whose name gives the bond that breaks after a dash, or as atoms 1 and 2 of its SMILES, and one step's rate isn't a film's etch rate. The functionals' values are def2-TZVPD single points by PySCF 2.15.1, in SMD water unless another continuum is named, on B3LYP-D4's structures, which a learned potential proposed, and with B3LYP-D4's vibrations. Any CCSD(T) is Psi4 1.11's DLPNO, with MP2's correction to the basis limit and ωB97M-V's solvation. The separate reactants are the cluster alone, and the etchant with its waters, each at 1 mol/L but for water, which is pure. Every method's barrier is along the path whose top is the lowest found by ωB97M-V, though it may start from a minimum beside that path, and every method's highest free energy is on that same path, which needn't be the lowest by the other methods. These calculations missed their check against measurements. ωB97M-V's barriers are 13 kJ/mol (17%) off on average for molecules in water, and order 49 of 53 clearly different pairs rightly, but its differences are about as far off as the measured ones are large. Against films' etch rates it's 27 kJ/mol (30%) off for Si, Ge and their compounds, and 44 (54%) too low for metals' oxides. It orders only 24 of 35 clear pairs of films rightly, and wrongly makes nitride faster than silica in dilute HF, and Ge slower than Si in H₂O₂.", {"for": ["OH⁻", "H₃O⁺ (hydrolysis)", "water, helped by H₃PO₄", "water, helped by NH₃", "OH⁻ with N(CH₃)₄⁺"], "about": "Water's own path also runs in such a bath, so a barrier above water's doesn't mean that this etchant slows the step."}, {"for": ["H₃O⁺ (hydrolysis)"], "about": "H₃O⁺ has to stay beside the bond, and one of its own few waters attacks, so its barrier is probably higher than in a bath. "}, {"for": ["HF with H₃O⁺", "F⁻ with NH₄⁺", "HF₂⁻ with NH₄⁺", "OH⁻ with N(CH₃)₄⁺", "H₂O₂ with HF, as an oxidant", "H₂O₂ with F⁻, as an oxidant", "H₂O₂ with NH₃, as an oxidant", "H₂O₂ with HCl, as an oxidant", "peracetic acid with HF, as an oxidant", "H₂SO₅, as an oxidant"], "about": "The etchant's parts start together, and the cost of bringing them together from a dilute bath is left out."}, {"for": ["H₂O₂, as an oxidant", "HO₂⁻, as an oxidant", "peracetic acid, as an oxidant", "H₂O₂ with HF, as an oxidant", "H₂O₂ with F⁻, as an oxidant", "H₂O₂ with NH₃, as an oxidant", "H₂O₂ with HCl, as an oxidant", "peracetic acid with HF, as an oxidant", "H₂SO₅, as an oxidant"], "about": "In our oxidations by peroxides, ωB97M-V is on average 14 kJ/mol (about 12% of the barrier) above CCSD(T) at 100 highest saddles whose O–O is over 1.7 Å, by up to 49, but on average level with it at 292 shorter ones. So a barrier with a long O–O is probably too high, and its choice between two mechanisms with unlike O–O lengths is unreliable."}, {"for": ["H₂O₂, as an oxidant", "HO₂⁻, as an oxidant", "peracetic acid, as an oxidant", "H₂O₂ with HF, as an oxidant", "H₂O₂ with F⁻, as an oxidant", "H₂O₂ with NH₃, as an oxidant", "H₂O₂ with HCl, as an oxidant", "peracetic acid with HF, as an oxidant", "H₂SO₅, as an oxidant", "ClO⁻, as an oxidant"], "about": "The products' complex is the lowest oxidised form that was found, which may lie further steps beyond the last saddle."}, {"for": ["ClO⁻, as an oxidant"], "about": "The search sought only the transfer of the oxidant's O, and not of its Cl, which may be much faster."}], "members": [{"member": "water", "note": "Associative.", "ωB97M-V": 84.0, "PBE0-D3(BJ)": 80.4, "r²SCAN-D4": 73.2, "LC-ωPBE-D3(BJ)": 96.0, "CCSD(T)": 100.3, "ωB97M-V in C-PCM": 97.3}, {"member": "OH⁻", "note": "Associative.", "ωB97M-V": 46.4, "PBE0-D3(BJ)": 45.0, "r²SCAN-D4": 42.5, "LC-ωPBE-D3(BJ)": 62.8, "CCSD(T)": 48.7, "ωB97M-V in C-PCM": 40.8}, {"member": "H₃O⁺ (hydrolysis)", "note": "Associative.", "PBE0-D3(BJ)": 147.0, "r²SCAN-D4": 139.9, "LC-ωPBE-D3(BJ)": 163.2, "CCSD(T)": 164.9, "ωB97M-V in C-PCM": 182.1}, {"member": "HF", "note": "Associative.", "ωB97M-V": 76.3, "PBE0-D3(BJ)": 78.2, "r²SCAN-D4": 69.1, "LC-ωPBE-D3(BJ)": 94.0, "CCSD(T)": 86.0, "ωB97M-V in C-PCM": 88.5}, {"member": "F⁻", "note": "Associative.", "ωB97M-V": 65.7, "PBE0-D3(BJ)": 68.5, "r²SCAN-D4": 61.4, "LC-ωPBE-D3(BJ)": 83.6, "CCSD(T)": 73.4, "ωB97M-V in C-PCM": 63.0}, {"member": "HF₂⁻", "note": "Associative. Its record lists a doubt.", "ωB97M-V": 63.8, "PBE0-D3(BJ)": 71.5, "r²SCAN-D4": 56.1, "LC-ωPBE-D3(BJ)": 89.9, "CCSD(T)": 82.8, "ωB97M-V in C-PCM": 69.2}, {"member": "HF with H₃O⁺", "note": "Associative. Its zero leaves out the coming together of HF and H₃O⁺ from a dilute bath, whose free energy is +21 kJ/mol by ωB97M-V at 1 mol/L, from three waters round each.", "ωB97M-V": 110.2, "PBE0-D3(BJ)": 115.4, "r²SCAN-D4": 107.9, "LC-ωPBE-D3(BJ)": 130.4, "CCSD(T)": 119.5, "ωB97M-V in C-PCM": 138.1}, {"member": "F⁻ with NH₄⁺", "note": "Associative. Its zero leaves out the coming together of F⁻ and NH₄⁺ from a dilute bath, whose free energy is −6 kJ/mol by ωB97M-V at 1 mol/L, from three waters round each.", "ωB97M-V": 71.5, "PBE0-D3(BJ)": 78.0, "r²SCAN-D4": 69.8, "LC-ωPBE-D3(BJ)": 88.0, "CCSD(T)": 78.7, "ωB97M-V in C-PCM": 76.4}, {"member": "HF₂⁻ with NH₄⁺", "note": "Associative. Its zero leaves out the coming together of HF₂⁻ and NH₄⁺ from a dilute bath, whose free energy is +11 kJ/mol by ωB97M-V at 1 mol/L, from three waters round each.", "ωB97M-V": 61.4, "PBE0-D3(BJ)": 68.6, "r²SCAN-D4": 61.9, "LC-ωPBE-D3(BJ)": 81.1, "CCSD(T)": 75.0, "ωB97M-V in C-PCM": 76.7}, {"member": "water, helped by H₃PO₄", "note": "Associative.", "ωB97M-V": 101.0, "PBE0-D3(BJ)": 96.3, "r²SCAN-D4": 88.9, "LC-ωPBE-D3(BJ)": 110.9, "ωB97M-V in C-PCM": 110.9}, {"member": "water, helped by NH₃", "note": "Associative.", "ωB97M-V": 53.8, "PBE0-D3(BJ)": 52.8, "r²SCAN-D4": 49.6, "LC-ωPBE-D3(BJ)": 70.2, "CCSD(T)": 55.0, "ωB97M-V in C-PCM": 51.3}, {"member": "OH⁻ with N(CH₃)₄⁺", "note": "Associative. Its zero leaves out the coming together of C₄H₁₂N⁺ and OH⁻ from a dilute bath, whose free energy is +6 kJ/mol by ωB97M-V at 1 mol/L, from three waters round each.", "ωB97M-V": 51.3, "PBE0-D3(BJ)": 52.4, "r²SCAN-D4": 54.2, "LC-ωPBE-D3(BJ)": 69.6, "ωB97M-V in C-PCM": 47.9}, {"member": "NH₂O⁻", "note": "Associative.", "ωB97M-V": 48.8, "PBE0-D3(BJ)": 50.6, "r²SCAN-D4": 47.4, "LC-ωPBE-D3(BJ)": 57.8, "CCSD(T)": 59.0, "ωB97M-V in C-PCM": 42.8}, {"member": "H₂O₂, as an oxidant", "note": "Oxidation in several steps.", "ωB97M-V": 61.0, "PBE0-D3(BJ)": 47.9, "r²SCAN-D4": 23.6, "LC-ωPBE-D3(BJ)": 76.2, "CCSD(T)": 64.9, "ωB97M-V in C-PCM": 70.4}, {"member": "HO₂⁻, as an oxidant", "note": "Oxidation in several steps. Its record lists a doubt.", "ωB97M-V": 36.3, "PBE0-D3(BJ)": 39.7, "r²SCAN-D4": 34.2, "LC-ωPBE-D3(BJ)": 52.2, "CCSD(T)": 40.4, "ωB97M-V in C-PCM": 39.9}, {"member": "peracetic acid, as an oxidant", "note": "Oxidation in several steps.", "ωB97M-V": 57.2, "PBE0-D3(BJ)": 43.0, "r²SCAN-D4": 22.6, "LC-ωPBE-D3(BJ)": 75.3, "ωB97M-V in C-PCM": 75.6}, {"member": "H₂O₂ with HF, as an oxidant", "note": "Oxidation in several steps. Its zero leaves out the coming together of HF and H₂O₂ from a dilute bath, whose free energy is +10 kJ/mol by ωB97M-V at 1 mol/L, from three waters round each.", "ωB97M-V": 58.2, "PBE0-D3(BJ)": 48.3, "r²SCAN-D4": 25.2, "LC-ωPBE-D3(BJ)": 74.9, "CCSD(T)": 62.7, "ωB97M-V in C-PCM": 68.9}, {"member": "H₂O₂ with F⁻, as an oxidant", "note": "Oxidation in several steps. Its zero leaves out the coming together of F⁻ and H₂O₂ from a dilute bath, whose free energy is −6 kJ/mol by ωB97M-V at 1 mol/L, from three waters round each.", "ωB97M-V": 63.5, "PBE0-D3(BJ)": 46.1, "r²SCAN-D4": 36.6, "LC-ωPBE-D3(BJ)": 79.1, "CCSD(T)": 65.0, "ωB97M-V in C-PCM": 56.2}, {"member": "H₂O₂ with NH₃, as an oxidant", "note": "Oxidation in several steps. Its zero leaves out the coming together of NH₃ and H₂O₂ from a dilute bath, whose free energy is +3 kJ/mol by ωB97M-V at 1 mol/L, from three waters round each.", "ωB97M-V": 32.3, "PBE0-D3(BJ)": 32.0, "r²SCAN-D4": 24.0, "LC-ωPBE-D3(BJ)": 49.0, "CCSD(T)": 38.0}, {"member": "H₂O₂ with HCl, as an oxidant", "note": "Oxidation in several steps. Its zero leaves out the coming together of Cl⁻, H₃O⁺ and H₂O₂ from a dilute bath, whose free energy is +42 kJ/mol by ωB97M-V at 1 mol/L, from three waters round each.", "ωB97M-V": 77.0, "PBE0-D3(BJ)": 67.9, "r²SCAN-D4": 37.5, "LC-ωPBE-D3(BJ)": 93.0, "CCSD(T)": 78.0, "ωB97M-V in C-PCM": 88.4}, {"member": "peracetic acid with HF, as an oxidant", "note": "Oxidation in several steps. Its zero leaves out the coming together of C₂H₄O₃ and HF from a dilute bath, whose free energy is +7 kJ/mol by ωB97M-V at 1 mol/L, from three waters round each.", "ωB97M-V": 55.5, "PBE0-D3(BJ)": 42.4, "r²SCAN-D4": 23.8, "LC-ωPBE-D3(BJ)": 70.9, "ωB97M-V in C-PCM": 64.8}, {"member": "H₂SO₅, as an oxidant", "note": "Oxidation in several steps. Its zero leaves out the coming together of HSO₅⁻ and H₃O⁺ from a dilute bath, whose free energy is +20 kJ/mol by ωB97M-V at 1 mol/L, from three waters round each.", "ωB97M-V": 69.9, "PBE0-D3(BJ)": 58.6, "r²SCAN-D4": 39.0, "LC-ωPBE-D3(BJ)": 83.5, "ωB97M-V in C-PCM": 89.1}, {"member": "ClO⁻, as an oxidant", "note": "Oxidation in several steps. Its record lists a doubt.", "ωB97M-V": 32.8, "PBE0-D3(BJ)": 38.6, "r²SCAN-D4": 32.5, "LC-ωPBE-D3(BJ)": 41.0, "CCSD(T)": 41.2}]}, {"quantity": "the path's highest free energy above the separate reactants at 25 °C, in kJ/mol", "methods_and_checks": ["Each cluster is a free molecule, whose name gives the bond that breaks after a dash, or as atoms 1 and 2 of its SMILES, and one step's rate isn't a film's etch rate. The functionals' values are def2-TZVPD single points by PySCF 2.15.1, in SMD water unless another continuum is named, on B3LYP-D4's structures, which a learned potential proposed, and with B3LYP-D4's vibrations. Any CCSD(T) is Psi4 1.11's DLPNO, with MP2's correction to the basis limit and ωB97M-V's solvation. The separate reactants are the cluster alone, and the etchant with its waters, each at 1 mol/L but for water, which is pure. Every method's barrier is along the path whose top is the lowest found by ωB97M-V, though it may start from a minimum beside that path, and every method's highest free energy is on that same path, which needn't be the lowest by the other methods. These calculations missed their check against measurements. ωB97M-V's barriers are 13 kJ/mol (17%) off on average for molecules in water, and order 49 of 53 clearly different pairs rightly, but its differences are about as far off as the measured ones are large. Against films' etch rates it's 27 kJ/mol (30%) off for Si, Ge and their compounds, and 44 (54%) too low for metals' oxides. It orders only 24 of 35 clear pairs of films rightly, and wrongly makes nitride faster than silica in dilute HF, and Ge slower than Si in H₂O₂.", {"for": ["OH⁻", "H₃O⁺ (hydrolysis)", "water, helped by H₃PO₄", "water, helped by NH₃", "OH⁻ with N(CH₃)₄⁺"], "about": "Water's own path also runs in such a bath, so a barrier above water's doesn't mean that this etchant slows the step."}, {"for": ["H₃O⁺ (hydrolysis)"], "about": "H₃O⁺ has to stay beside the bond, and one of its own few waters attacks, so its barrier is probably higher than in a bath. "}, {"for": ["HF with H₃O⁺", "F⁻ with NH₄⁺", "HF₂⁻ with NH₄⁺", "OH⁻ with N(CH₃)₄⁺", "H₂O₂ with HF, as an oxidant", "H₂O₂ with F⁻, as an oxidant", "H₂O₂ with NH₃, as an oxidant", "H₂O₂ with HCl, as an oxidant", "peracetic acid with HF, as an oxidant", "H₂SO₅, as an oxidant"], "about": "The etchant's parts start together, and the cost of bringing them together from a dilute bath is left out."}, {"for": ["H₂O₂, as an oxidant", "HO₂⁻, as an oxidant", "peracetic acid, as an oxidant", "H₂O₂ with HF, as an oxidant", "H₂O₂ with F⁻, as an oxidant", "H₂O₂ with NH₃, as an oxidant", "H₂O₂ with HCl, as an oxidant", "peracetic acid with HF, as an oxidant", "H₂SO₅, as an oxidant"], "about": "In our oxidations by peroxides, ωB97M-V is on average 14 kJ/mol (about 12% of the barrier) above CCSD(T) at 100 highest saddles whose O–O is over 1.7 Å, by up to 49, but on average level with it at 292 shorter ones. So a barrier with a long O–O is probably too high, and its choice between two mechanisms with unlike O–O lengths is unreliable."}, {"for": ["H₂O₂, as an oxidant", "HO₂⁻, as an oxidant", "peracetic acid, as an oxidant", "H₂O₂ with HF, as an oxidant", "H₂O₂ with F⁻, as an oxidant", "H₂O₂ with NH₃, as an oxidant", "H₂O₂ with HCl, as an oxidant", "peracetic acid with HF, as an oxidant", "H₂SO₅, as an oxidant", "ClO⁻, as an oxidant"], "about": "The products' complex is the lowest oxidised form that was found, which may lie further steps beyond the last saddle."}, {"for": ["ClO⁻, as an oxidant"], "about": "The search sought only the transfer of the oxidant's O, and not of its Cl, which may be much faster."}], "members": [{"member": "water", "ωB97M-V": 84.0, "PBE0-D3(BJ)": 80.4, "r²SCAN-D4": 73.2, "LC-ωPBE-D3(BJ)": 96.0, "CCSD(T)": 100.3, "ωB97M-V in C-PCM": 97.3}, {"member": "OH⁻", "ωB97M-V": 33.5, "PBE0-D3(BJ)": 36.1, "r²SCAN-D4": 32.3, "LC-ωPBE-D3(BJ)": 37.0, "CCSD(T)": 36.7, "ωB97M-V in C-PCM": 36.4}, {"member": "H₃O⁺ (hydrolysis)", "PBE0-D3(BJ)": 147.0, "r²SCAN-D4": 139.9, "LC-ωPBE-D3(BJ)": 163.2, "CCSD(T)": 164.9, "ωB97M-V in C-PCM": 182.1}, {"member": "HF", "ωB97M-V": 76.3, "PBE0-D3(BJ)": 78.2, "r²SCAN-D4": 69.1, "LC-ωPBE-D3(BJ)": 94.0, "CCSD(T)": 86.0, "ωB97M-V in C-PCM": 88.5}, {"member": "F⁻", "ωB97M-V": 51.5, "PBE0-D3(BJ)": 60.2, "r²SCAN-D4": 48.1, "LC-ωPBE-D3(BJ)": 76.2, "CCSD(T)": 65.5, "ωB97M-V in C-PCM": 45.3}, {"member": "HF₂⁻", "ωB97M-V": 63.8, "PBE0-D3(BJ)": 71.5, "r²SCAN-D4": 53.4, "LC-ωPBE-D3(BJ)": 89.9, "CCSD(T)": 82.8, "ωB97M-V in C-PCM": 69.2}, {"member": "HF with H₃O⁺", "ωB97M-V": 110.2, "PBE0-D3(BJ)": 115.4, "r²SCAN-D4": 107.9, "LC-ωPBE-D3(BJ)": 130.4, "CCSD(T)": 119.5, "ωB97M-V in C-PCM": 138.1}, {"member": "F⁻ with NH₄⁺", "ωB97M-V": 64.3, "PBE0-D3(BJ)": 74.1, "r²SCAN-D4": 63.6, "LC-ωPBE-D3(BJ)": 86.8, "CCSD(T)": 78.7, "ωB97M-V in C-PCM": 64.7}, {"member": "HF₂⁻ with NH₄⁺", "ωB97M-V": 59.2, "PBE0-D3(BJ)": 67.9, "r²SCAN-D4": 57.1, "LC-ωPBE-D3(BJ)": 79.5, "CCSD(T)": 75.0, "ωB97M-V in C-PCM": 76.7}, {"member": "water, helped by H₃PO₄", "ωB97M-V": 101.0, "PBE0-D3(BJ)": 96.3, "r²SCAN-D4": 88.9, "LC-ωPBE-D3(BJ)": 110.9, "ωB97M-V in C-PCM": 110.9}, {"member": "water, helped by NH₃", "ωB97M-V": 30.1, "PBE0-D3(BJ)": 30.5, "r²SCAN-D4": 23.9, "LC-ωPBE-D3(BJ)": 43.6, "CCSD(T)": 43.5, "ωB97M-V in C-PCM": 34.5}, {"member": "OH⁻ with N(CH₃)₄⁺", "ωB97M-V": 26.3, "PBE0-D3(BJ)": 28.7, "r²SCAN-D4": 25.6, "LC-ωPBE-D3(BJ)": 27.8, "ωB97M-V in C-PCM": 27.2}, {"member": "NH₂O⁻", "ωB97M-V": 31.4, "PBE0-D3(BJ)": 32.7, "LC-ωPBE-D3(BJ)": 33.6, "CCSD(T)": 34.9}, {"member": "H₂O₂, as an oxidant", "ωB97M-V": 61.0, "PBE0-D3(BJ)": 47.9, "r²SCAN-D4": 23.6, "LC-ωPBE-D3(BJ)": 76.2, "CCSD(T)": 64.9, "ωB97M-V in C-PCM": 70.4}, {"member": "HO₂⁻, as an oxidant", "ωB97M-V": 31.2, "PBE0-D3(BJ)": 39.7, "r²SCAN-D4": 34.2, "LC-ωPBE-D3(BJ)": 40.0, "CCSD(T)": 40.4, "ωB97M-V in C-PCM": 27.8}, {"member": "peracetic acid, as an oxidant", "ωB97M-V": 57.2, "PBE0-D3(BJ)": 43.0, "r²SCAN-D4": 22.6, "LC-ωPBE-D3(BJ)": 75.3, "ωB97M-V in C-PCM": 75.6}, {"member": "H₂O₂ with HF, as an oxidant", "ωB97M-V": 58.2, "PBE0-D3(BJ)": 48.3, "r²SCAN-D4": 25.2, "LC-ωPBE-D3(BJ)": 74.9, "CCSD(T)": 62.7, "ωB97M-V in C-PCM": 68.9}, {"member": "H₂O₂ with F⁻, as an oxidant", "ωB97M-V": 57.6, "PBE0-D3(BJ)": 44.4, "r²SCAN-D4": 29.9, "LC-ωPBE-D3(BJ)": 79.1, "CCSD(T)": 65.0, "ωB97M-V in C-PCM": 45.8}, {"member": "H₂O₂ with NH₃, as an oxidant", "ωB97M-V": 27.8, "PBE0-D3(BJ)": 32.0, "r²SCAN-D4": 24.0, "LC-ωPBE-D3(BJ)": 38.6, "CCSD(T)": 38.0}, {"member": "H₂O₂ with HCl, as an oxidant", "ωB97M-V": 77.0, "PBE0-D3(BJ)": 67.9, "r²SCAN-D4": 37.5, "LC-ωPBE-D3(BJ)": 93.0, "CCSD(T)": 78.0, "ωB97M-V in C-PCM": 88.4}, {"member": "peracetic acid with HF, as an oxidant", "ωB97M-V": 55.5, "PBE0-D3(BJ)": 42.4, "r²SCAN-D4": 23.8, "LC-ωPBE-D3(BJ)": 70.9, "ωB97M-V in C-PCM": 64.8}, {"member": "H₂SO₅, as an oxidant", "ωB97M-V": 69.9, "PBE0-D3(BJ)": 58.6, "r²SCAN-D4": 39.0, "LC-ωPBE-D3(BJ)": 83.5, "ωB97M-V in C-PCM": 89.1}, {"member": "ClO⁻, as an oxidant", "ωB97M-V": 32.8, "PBE0-D3(BJ)": 38.6, "r²SCAN-D4": 32.5, "LC-ωPBE-D3(BJ)": 38.2, "CCSD(T)": 41.2}]}, {"quantity": "the free energy of the whole reaction with the neutral reagent, between separate molecules with no explicit water at 25 °C, in kJ/mol", "methods_and_checks": ["Each cluster is a free molecule, whose name gives the bond that breaks after a dash, or as atoms 1 and 2 of its SMILES, and one step's rate isn't a film's etch rate. The functionals' values are def2-TZVPD single points by PySCF 2.15.1, in SMD water unless another continuum is named, on B3LYP-D4's structures, which a learned potential proposed, and with B3LYP-D4's vibrations. Any CCSD(T) is Psi4 1.11's DLPNO, with MP2's correction to the basis limit and ωB97M-V's solvation. The separate reactants are the cluster alone, and the etchant with its waters, each at 1 mol/L but for water, which is pure.", "Against eight measured equilibria, ωB97M-V's net reactions are 28 kJ/mol (109%) too favourable for the four in which HF replaces a borate's OH, and 6 (47%) off on average for the rest.", {"for": ["HF"], "about": "Against the NBS tables (Wagman et al., J. Phys. Chem. Ref. Data 11, Suppl. 2, 1982), ωB97M-V in SMD hydrates a lone HF 14 kJ/mol (43%) too weakly, and a water 4 kJ/mol (16%) too strongly, which by itself makes the side with HF too high."}], "members": [{"member": "water", "ωB97M-V": -135.7, "PBE0-D3(BJ)": -116.3, "r²SCAN-D4": -131.2, "LC-ωPBE-D3(BJ)": -121.9, "CCSD(T)": -132.5, "ωB97M-V in C-PCM": -140.3}, {"member": "HF", "ωB97M-V": -156.7, "PBE0-D3(BJ)": -136.1, "r²SCAN-D4": -154.7, "LC-ωPBE-D3(BJ)": -141.0, "CCSD(T)": -155.5, "ωB97M-V in C-PCM": -158.4}, {"member": "H₂O₂, as an oxidant", "ωB97M-V": -552.1, "PBE0-D3(BJ)": -526.7, "r²SCAN-D4": -542.3, "LC-ωPBE-D3(BJ)": -540.4, "CCSD(T)": -564.0, "ωB97M-V in C-PCM": -554.6}, {"member": "peracetic acid, as an oxidant", "ωB97M-V": -555.5, "PBE0-D3(BJ)": -527.7, "r²SCAN-D4": -536.1, "LC-ωPBE-D3(BJ)": -544.7, "CCSD(T)": -564.6, "ωB97M-V in C-PCM": -556.1}, {"member": "H₂SO₅, as an oxidant", "ωB97M-V": -574.3, "PBE0-D3(BJ)": -548.7, "r²SCAN-D4": -556.8, "LC-ωPBE-D3(BJ)": -566.1, "CCSD(T)": -583.8, "ωB97M-V in C-PCM": -575.9}], "agreement": {"margin": 4.0, "all methods": {"on_each_member's_sign": {"agree": 5, "disagree": 0}, "on_each_pair's_order": {"agree": 9, "disagree": 1}}, "PBE0-D3(BJ) against ωB97M-V": {"on_each_member's_sign": {"agree": 5, "disagree": 0}, "on_each_pair's_order": {"agree": 9, "disagree": 0, "too_close_to_tell": 1}, "mean_difference": 23.8, "mean_absolute_difference_as_percent_of_the_mean_size": 6.0, "mean_absolute_difference_in_changes_between_members_as_percent_of_their_mean_size": 1.7}, "r²SCAN-D4 against ωB97M-V": {"on_each_member's_sign": {"agree": 5, "disagree": 0}, "on_each_pair's_order": {"agree": 9, "disagree": 0, "too_close_to_tell": 1}, "mean_difference": 10.6, "mean_absolute_difference_as_percent_of_the_mean_size": 2.7, "mean_absolute_difference_in_changes_between_members_as_percent_of_their_mean_size": 3.7}, "LC-ωPBE-D3(BJ) against ωB97M-V": {"on_each_member's_sign": {"agree": 5, "disagree": 0}, "on_each_pair's_order": {"agree": 9, "disagree": 0, "too_close_to_tell": 1}, "mean_difference": 12.0, "mean_absolute_difference_as_percent_of_the_mean_size": 3.0, "mean_absolute_difference_in_changes_between_members_as_percent_of_their_mean_size": 1.4}, "CCSD(T) against ωB97M-V": {"on_each_member's_sign": {"agree": 5, "disagree": 0}, "on_each_pair's_order": {"agree": 9, "disagree": 0, "too_close_to_tell": 1}, "mean_difference": -5.22, "mean_absolute_difference_as_percent_of_the_mean_size": 1.8, "mean_absolute_difference_in_changes_between_members_as_percent_of_their_mean_size": 3.2}, "ωB97M-V in C-PCM against ωB97M-V": {"on_each_member's_sign": {"agree": 5, "disagree": 0}, "on_each_pair's_order": {"agree": 9, "disagree": 0, "too_close_to_tell": 1}, "mean_difference": -2.2, "mean_absolute_difference_as_percent_of_the_mean_size": 0.6, "mean_absolute_difference_in_changes_between_members_as_percent_of_their_mean_size": 0.7}}}]}